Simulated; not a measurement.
{"formula": "ZnS", "space_group": "P3m1", "property": "spin–orbit splittings at the band edges", "method": {"name": "r²SCAN with spin–orbit coupling", "program": "dft", "known_error": "In our tests on 11 semiconductors with no atom heavier than tellurium, r²SCAN's split-off energies were typically 5% under the measured ones (in Carrier and Wei, arXiv:cond-mat/0403409), while its gaps are usually too narrow, and its spin splittings have had only one test against measurement (Sakano et al., arXiv:1205.3005)."}, "notes": ["The bands, and so the gap, were made self-consistent with spin–orbit coupling, with no atom moved.", "The remaining notes are on the crystal's structure and ground state.", "The gap in r²SCAN is typically 20 to 30% too narrow, by our tests."], "structure": {"cell": {"a": 3.81, "c": 56.044}, "sites": [["Zn", "1a", 0, 0, 0], ["Zn", "1a", 0, 0, 0.1112], ["Zn", "1a", 0, 0, 0.2778], ["Zn", "1a", 0, 0, 0.4443], ["Zn", "1a", 0, 0, 0.5556], ["Zn", "1a", 0, 0, 0.7778], ["Zn", "1b", "1/3", "2/3", 0.0556], ["Zn", "1b", "1/3", "2/3", 0.2222], ["Zn", "1b", "1/3", "2/3", 0.3888], ["Zn", "1b", "1/3", "2/3", 0.6111], ["Zn", "1b", "1/3", "2/3", 0.7223], ["Zn", "1b", "1/3", "2/3", 0.8889], ["Zn", "1c", "2/3", "1/3", 0.1667], ["Zn", "1c", "2/3", "1/3", 0.3333], ["Zn", "1c", "2/3", "1/3", 0.4999], ["Zn", "1c", "2/3", "1/3", 0.6667], ["Zn", "1c", "2/3", "1/3", 0.8333], ["Zn", "1c", "2/3", "1/3", 0.9445], ["S", "1a", 0, 0, 0.0416], ["S", "1a", 0, 0, 0.1528], ["S", "1a", 0, 0, 0.3194], ["S", "1a", 0, 0, 0.486], ["S", "1a", 0, 0, 0.5972], ["S", "1a", 0, 0, 0.8194], ["S", "1b", "1/3", "2/3", 0.0973], ["S", "1b", "1/3", "2/3", 0.2639], ["S", "1b", "1/3", "2/3", 0.4305], ["S", "1b", "1/3", "2/3", 0.6527], ["S", "1b", "1/3", "2/3", 0.7639], ["S", "1b", "1/3", "2/3", 0.9306], ["S", "1c", "2/3", "1/3", 0.2084], ["S", "1c", "2/3", "1/3", 0.3749], ["S", "1c", "2/3", "1/3", 0.5416], ["S", "1c", "2/3", "1/3", 0.7084], ["S", "1c", "2/3", "1/3", 0.8749], ["S", "1c", "2/3", "1/3", 0.9861]], "relaxed_in": "r²SCAN", "starting_structure": "a calculated one from the Materials Project"}, "values": {"r²SCAN_gap_without_the_coupling_eV": 2.72, "r²SCAN_gap_with_the_coupling_eV": 2.7, "valence_top_at": "Γ", "conduction_bottom_at": "Γ", "valence_spin_splitting_meV": 0, "valence_spin_splitting_coefficient_α_eV_Å": "under 0.05", "conduction_spin_splitting_meV": 0, "conduction_spin_splitting_coefficient_α_eV_Å": "under 0.05"}, "measured": ["Measured on ZnS (sphalerite, F-43m): band gap 3.8 eV (p-type).", "Measured on ZnS (β (cubic)): band gap 3.6 eV (direct).", "Measured on ZnS (β, F-43m): band gap 3.66 eV."], "ground_state": {"method": "r²SCAN", "program": "dft", "energy_above_hull_meV_per_atom": 0, "magnetic_order": "none"}, "notes_on_the_results": {"notes": ["Without the coupling, the conduction edge at Γ has three levels within 235 meV. With it, the second pair of levels there lies 216 meV higher than the first, and the third 235 meV higher. The closest fit to one threefold level has a split-off energy of under 1 meV. That doesn't count as a value, since unrelated levels can fit so small an energy by chance.", "Without the coupling, the valence edge isn't a threefold level that lies clear of the other bands, so it gets no split-off energy.", "Spins at the valence edge: the band's two branches lie within 1 meV of each other. Near Γ they have no splitting that is linear in k, or one with a coefficient under 0.05 eV Å. The fit gives about 0.009, which is too small to be resolved here.", "Spins at the conduction edge: the band's two branches lie within 1 meV of each other. Near Γ they have no splitting that is linear in k, or one with a coefficient under 0.05 eV Å."]}, "run_times": {"this_property": ["r²SCAN+SOC single point with band energies (36 atoms, 36 k-points, with a search for the band edges over many further k-points): 3.4 min on 16 vCPUs (AMD EPYC)."]}}